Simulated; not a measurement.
{"formula": "C2H9BKN", "space_group": "P2_1/c", "property": "point defect", "of": {"defect": "Si on N's site"}, "method": {"name": "r²SCAN+rVV10 supercell at one k-point, searched from several starting structures in PBEsol, relaxed in VASP, given its energies by single points in our DFT code, corrected for its size, and set against HSE06's band edges", "program": "VASP 6.6.1 for the supercells' structures, with our DFT code for their energies, our DFT code for the band edges and the permittivity, and pydefect 0.10.1 for the correction", "known_error": "Twenty-four acceptors' levels were 0.26 eV from measured ones on average, and mostly too deep; formation energies were 0.5 eV off for Schottky and Frenkel pairs, nearly all in halides, and a like calculation of neutral oxygen vacancies was 0.8 eV off. All those tests but the oxygen vacancies' had VASP's energies for the supercells, and not our DFT code's. The cells weren't relaxed again in our DFT code, which would usually change the energies only slightly. A capture's relaxation and emission peak are more sensitive to that."}, "notes": ["Charges from +1 to −1 were calculated, in a supercell of 112 atoms whose images lie 10.7 Å apart. There, at one mean-value k-point, away from Γ, VASP relaxed eight defect structures with PBEsol, and then, with r²SCAN+rVV10, the best at each charge that the defect held. A relaxation stops, often at its first step in the second functional, once it is predicted to gain under 4 meV more in the first or 8 meV in the second, and that gain is counted. One that runs out of steps may have up to 50 meV left. The size correction (after Kumagai and Oba) uses a static permittivity of 3.4 to 3.7 by axis.", "The remaining notes are on the crystal's structure and ground state.", "The gap in r²SCAN+rVV10 is typically 20 to 30% too narrow, by our tests."], "caution": "Some of these results are doubtful; see the notes after them.", "structure": {"cell": {"a": 10.645, "b": 5.347, "c": 9.373, "beta": 95.32}, "sites": [["K", "4e", 0.1387, 0.0264, 0.1841], ["B", "4e", 0.1524, 0.4984, 0.3454], ["C", "4e", 0.3493, 0.1884, 0.9624], ["C", "4e", 0.3632, 0.5868, 0.2664], ["N", "4e", 0.2856, 0.0976, 0.8294], ["H", "4e", 0.092, 0.1617, 0.905], ["H", "4e", 0.0971, 0.5396, 0.2257], ["H", "4e", 0.1509, 0.6958, 0.4172], ["H", "4e", 0.2925, 0.1671, 0.5081], ["H", "4e", 0.3201, 0.6427, 0.1606], ["H", "4e", 0.3679, 0.039, 0.0438], ["H", "4e", 0.377, 0.7578, 0.3333], ["H", "4e", 0.4413, 0.2296, 0.4459], ["H", "4e", 0.4572, 0.5125, 0.2519]], "relaxed_in": "r²SCAN+rVV10", "starting_structure": "a measured one from the Crystallography Open Database"}, "values": {"host_band_gap_eV": 5.02, "stable_charges": [1, 0, -1], "transition_levels": [{"charges": "+1/0", "above_valence_band_eV": 1.05, "below_conduction_band_eV": 3.97}, {"charges": "0/-1", "above_valence_band_eV": 3.64, "below_conduction_band_eV": 1.38}], "formation_energy_with_fermi_level_at_valence_band_top_eV": {"+1": 0.02, "0": 1.07, "-1": 4.71}, "formation_energy_with_fermi_level_in_mid_gap_eV": 1.07, "growth_for_these_energies": {"chemical_potentials_from_elements_at_0_K_eV": {"Si": -1.0, "N": -1.63}, "in_equilibrium_with": ["the phases into which the crystal would decompose, in its place", "solid BN from the Materials Project", "solid CH₄ from the Materials Project", "solid KH from the Materials Project", "solid KC₈ from the Materials Project", "solid KBH₄ from the Materials Project", "solid KSi₂N₃ (structure by analogy)"]}, "unpaired_electrons": {"+1": 0, "0": 1, "-1": 0}, "capture_of_a_carrier": {"charge_before": -1, "captures": "hole", "zero_phonon_line_eV": 3.64, "relaxation_energy_eV": null, "mean_phonon_energy_meV": null, "huang_rhys_factor": null, "classical_barrier_to_nonradiative_capture_eV": null, "emission_peak_if_radiative_eV": null, "emission_width_at_300_K_eV": null}}, "ground_state": {"method": "r²SCAN+rVV10", "program": "our DFT code", "energy_above_hull_meV_per_atom": 138, "magnetic_order": "none"}, "notes_on_the_results": {"notes": ["Aligned by the mean electrostatic potential, HSE06's valence-band top lies 0.60 eV below r²SCAN+rVV10's, and its conduction-band bottom 0.37 eV above r²SCAN+rVV10's, whose gap is 4.05 eV with the supercell's settings. Unless it is said below, a deep level stays put while those edges move, so its depth changes by that edge's shift.", "The formation energies and levels are from single points in our DFT code with r²SCAN+rVV10, at the same k-point, on the structures that VASP relaxed: the perfect cell's and the defect's at charges of +1, 0 and −1. The elements' energies are our DFT code's too, as the chemical potentials are. The structures, the spins, the orbitals that decide which states count and the relaxation that follows a capture are VASP's. So are r²SCAN's own gap and band edges above, and the energy by which the perfect crystal traps a carrier, which therefore compares only roughly with the energies here.", "At a charge of −1, it has 2 C at 1.93 Å and 1 B at 2.05 Å, where N had 2 C at 1.45 Å and 1 B at 1.53 Å, and lies 0.4 Å off the site, and 4 H atoms have moved 0.6 to 0.8 Å away from the defect's site. At a charge of 0, with one unpaired electron and 66% of the atoms' spin on one Si, it has 2 C at 1.89 Å and 1 B at 1.99 Å, where N had 2 C at 1.45 Å and 1 B at 1.53 Å, and lies 0.3 Å off the site, and 5 H atoms have moved 0.6 to 0.8 Å away from the defect's site. At a charge of +1, it has 2 C at 1.84 Å, 1 H at 1.88 Å and 1 B at 1.89 Å, where N had 2 C at 1.45 Å and 1 B at 1.53 Å, and lies 0.4 Å off the site, and 6 H atoms have moved 0.6 to 0.7 Å away from the defect's site.", "By these energies the crystal can't form from H₂ and N₂ at 1000 K and 1 bar (−0.71 eV for H and −1.03 eV for N), so, of the growths that its competing phases allow, the one that needs the least of those gases is taken, whether or not it is the best. These energies put the crystal 138 meV per atom above its competing phases of other formulas, so it is taken as level with them, which narrows the chemical potentials' range or fixes them.", "At a charge of −1 the defect can capture a hole from the valence-band top, which frees 3.64 eV. The energy that the atoms then give to phonons is too sensitive to the small forces that were left on the initial structure, so it isn't given, and nor is what follows from it. Any error in HSE06's gap passes into these energies. The hole is taken from its band's edge, though by this method it first traps itself in this crystal, by 0.76 eV, which would lower the zero-phonon line by as much.", "At a charge of +1 at least one starting structure didn't settle, or rearranged the whole cell, and is left out.", "With the Fermi level less than 0.31 eV below the conduction-band bottom its energy is below zero, so it would form until it had pushed the Fermi level back. No growth is in equilibrium with so unstable a crystal. Its own atoms' chemical potentials are on average 0.14 eV higher than those that are used, and one element's may be many times that, which would shift the formation energies, but not the levels. The supercell's shape and volume were held, and the strain around this Si reaches its images, so the formation energies may be too high or too low.", "Only the nearest neighbours are listed, so longer bonds may be left out. HSE06 often makes so wide a gap too narrow, by a few tenths of an eV or, in the widest, by over 2 eV, so levels may lie further from one edge or both than is given, and one just inside the true gap may be missed. The edges' error also passes into the formation energies of charged states, and of those with a shallow or localised carrier.", "The remaining notes are on the crystal's structure and ground state.", "Its volume ends 7% smaller than in the measured structure from which it began. The calculation leaves out thermal and zero-point expansion."]}, "run_times": {"this_property": ["Our DFT code, r²SCAN single point, 2 runs (56 atoms): 7 s (24 k-points) and 13 s (80 k-points) on 16 vCPUs (AMD EPYC).", "Our DFT code, r²SCAN single point with band energies, 2 runs (56 atoms, 24 k-points): 8 s (bands at 10 k-points) and 13 s (bands at 55 k-points) on 16 vCPUs (AMD EPYC).", "Our DFT code, HSE06 single point (56 atoms, 12 k-points): 68 s on 16 vCPUs (AMD EPYC).", "Our DFT code, r²SCAN single point with band energies (56 atoms, 48 k-points, bands at 4 k-points): 26 s on 16 vCPUs (Intel Xeon).", "Our DFT code, r²SCAN DFPT Γ-point phonons, permittivity and Born charges with their ground state (56 atoms, 24 k-points, further k-points of its own for the field's response): 1.8 min on 16 vCPUs (Intel Xeon).", "pydefect, finite-size charge corrections, 9 runs: 2 s each on 4 vCPUs, summing to 18 s.", "Our DFT code, r²SCAN+rVV10 single point, 4 runs (112 atoms, 1 k-point): from 29 s (charged cell) to 77 s (spin-polarised) on 4 vCPUs (Intel Xeon), summing to 3.0 min.", "Our DFT code, r²SCAN+rVV10 single point with band energies (56 atoms, 48 k-points, bands at 4 k-points): 62 s on 4 vCPUs (Intel Xeon).", "Its runs, timed or not, include those on the perfect crystal, and any on an element, but not those behind its hull of competing phases."]}}